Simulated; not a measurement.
{"formula": "C4H10O", "space_group": "P1", "property": "band gap under pressure", "method": {"name": "r²SCAN+rVV10, from cells of slightly less and more volume with the shape and atoms relaxed, at 0 K", "program": "dft", "known_error": "In our tests of r²SCAN on nine mostly stiff crystals without moments, the gap's dE/d ln V was on average 1.0 eV from the measured one and its dE/dP 7 meV per GPa, though a soft crystal's error per GPa can be many times that."}, "notes": ["Its molecules, chains or layers are only weakly bound to one another, so the modulus, and any slope per GPa, is rough.", "The remaining notes are on the crystal's structure and ground state.", "In a crystal of molecules, the gap in r²SCAN+rVV10 was typically 35 to 45% narrower than by G₀W₀ in our tests."], "caution": "The crystal's structure or ground state is in some doubt; see the notes after the results.", "values": {"gap_slope_with_pressure_meV_per_GPa": 241, "gap_slope_with_log_volume_eV": -2.66, "least_direct_gap_slope_with_log_volume_eV": -2.68, "hydrostatic_bulk_modulus_GPa": 11.1}, "structure": {"cell": {"a": 5.001, "b": 5.438, "c": 8.696, "alpha": 79.42, "beta": 73.99, "gamma": 78.22}, "sites": [["C", "1a", 0, 0, 0], ["C", "1a", 0.0037, 0.8915, 0.5266], ["C", "1a", 0.2325, 0.2605, 0.3584], ["C", "1a", 0.2644, 0.0186, 0.4765], ["C", "1a", 0.4917, 0.3872, 0.3143], ["C", "1a", 0.4833, 0.4641, 0.7807], ["C", "1a", 0.7307, 0.1032, 0.9463], ["C", "1a", 0.7567, 0.3469, 0.8285], ["H", "1a", -0.0421, 0.842, 0.4213], ["H", "1a", 0.0308, 0.7189, 0.6114], ["H", "1a", 0.0631, 0.1502, 0.0443], ["H", "1a", 0.0456, 0.3927, 0.4097], ["H", "1a", 0.1714, 0.9422, 0.8969], ["H", "1a", 0.1975, 0.2144, 0.2487], ["H", "1a", 0.3116, 0.0617, 0.5836], ["H", "1a", 0.2999, 0.6552, 0.1739], ["H", "1a", 0.3155, 0.5118, 0.8869], ["H", "1a", 0.4478, 0.888, 0.4202], ["H", "1a", 0.4134, 0.3329, 0.7244], ["H", "1a", 0.5097, 0.4591, 0.4207], ["H", "1a", 0.5072, 0.637, 0.695], ["H", "1a", 0.558, 0.1415, 0.0523], ["H", "1a", 0.6809, 0.2477, 0.2784], ["H", "1a", 0.6768, 0.9598, 0.8912], ["H", "1a", 0.8199, 0.4827, 0.8849], ["H", "1a", 0.7979, 0.7271, 0.1384], ["H", "1a", 0.8187, 0.0181, 0.585], ["H", "1a", 0.9259, 0.3091, 0.7207], ["O", "1a", 0.4933, 0.588, 0.183], ["O", "1a", 0.9737, 0.7911, 0.1265]], "relaxed_in": "r²SCAN+rVV10", "starting_structure": "a measured one from the Crystallography Open Database"}, "ground_state": {"method": "r²SCAN+rVV10", "program": "dft", "energy_above_hull_meV_per_atom": 75, "band_gap_eV": 6.42, "magnetic_order": "none"}, "notes_on_the_results": {"notes": ["With 2% less and more volume (steps of 0.02 in ln V), and the shape and atoms relaxed, the pressure changes by +0.24 and −0.20 GPa, which is a bulk modulus of 11.1 GPa. Each 1% of volume changes a by 0.25%, b by 0.42% and c by 0.35%, and the angles too.", "The r²SCAN+rVV10 gap changes by +55 meV when squeezed and by −52 meV when stretched, so dE/d ln V is −2.66 eV and dE/dP is 240.7 meV per GPa.", "The least direct gap changes by +55 meV when squeezed and by −52 meV when stretched, so its dE/d ln V is −2.68 eV and its dE/dP is 242.6 meV per GPa.", "The remaining notes are on the crystal's structure and ground state.", "Its volume ends 8% smaller than in the measured structure from which it began. The calculation leaves out thermal and zero-point expansion.", "Another structure of this formula, in space group P-1, made of separate C₄H₁₀O molecules whose atoms are bonded differently, lies 18 meV per atom below the crystal."]}, "run_times": {"this_property": ["r²SCAN+rVV10 relaxation in a fixed cell, 11 runs (30 atoms, 192 k-points): from 8 s (1 step) to 61 s (7 steps) on 16 vCPUs, summing to 7.1 min.", "r²SCAN+rVV10 single point with band energies, 3 runs (30 atoms, 48 k-points, bands at 96 k-points): 6 to 18 s each on 16 vCPUs, summing to 40 s.", "Together these used 2.1 vCPU-hours."]}}